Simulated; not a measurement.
{"formula": "Sr3Ag7Al2", "space_group": "R-3m", "property": "electric field gradients and quadrupole couplings", "method": {"name": "r²SCAN", "program": "dft", "known_error": "In our tests on 74 crystals, 83 quadrupole couplings of various elements lay typically 10% from the measured ones, and within 25% four times in five, though small ones can be far off."}, "notes": ["The gradients are for atoms at rest. Vzz is the tensor's principal value of largest size. A coupling is the size of eQVzz/h, for the isotope's tabulated quadrupole moment Q (Stone, IAEA, INDC(NDS)-0833, 2021). A site's number counts its element's sites in the structure's order."], "caution": "Some of these results are doubtful; see the notes after them.", "structure": {"cell": {"a": 5.865, "c": 26.922}, "sites": [["Sr", "3a", 0, 0, 0], ["Sr", "6c", 0, 0, 0.1426], ["Ag", "3b", 0, 0, 0.5], ["Ag", "18h", 0.1657, 0.8343, 0.4112], ["Al", "6c", 0, 0, 0.3316]], "relaxed_in": "r²SCAN", "starting_structure": "a calculated one from the Alexandria database"}, "values": {"sites": {"Sr1": {"Vzz_1e21_V_per_m2": 4.25, "asymmetry": 0.0, "isotope": "87Sr", "quadrupole_coupling_size_MHz": 31.3, "highest_NQR_line_MHz": 5.22}, "Sr2": {"Vzz_1e21_V_per_m2": -0.43, "asymmetry": 0.0, "isotope": "87Sr", "quadrupole_coupling_size_MHz": 3.17, "highest_NQR_line_MHz": 0.529}, "Ag1": {"Vzz_1e21_V_per_m2": -9.75, "asymmetry": 0.0}, "Ag2": {"Vzz_1e21_V_per_m2": -4.6, "asymmetry": 0.7}, "Al": {"Vzz_1e21_V_per_m2": -1.27, "asymmetry": 0.0, "Vzz_axis": "along c", "isotope": "27Al", "quadrupole_coupling_size_MHz": 4.5, "highest_NQR_line_MHz": 1.35}}}, "ground_state": {"method": "r²SCAN", "program": "dft", "energy_above_hull_meV_per_atom": 74, "magnetic_order": "none"}, "notes_on_the_results": {"notes": ["By Löwdin's projections, Al's p orbital along the axis of Vzz holds 0.91 electrons, and the two across it 0.81 each on average. These counts move charge from anions to cations, so they compare only between sites with like neighbours, and to about 0.03 electron. In our tests an imbalance of under 0.2 electron followed the gradient poorly.", "At Sr1, Sr2, Ag1 and Ag2, a coarser mesh of k-points may change the gradient by up to a quarter, or by 0.04 × 10²¹ V/m² where it is small."]}, "run_times": {"this_property": ["r²SCAN single point with electric field gradients (12 atoms, 864 k-points): 15 s on 16 vCPUs (Intel Xeon).", "r²SCAN single point with electric field gradients (12 atoms, 392 k-points): 25 s on 4 vCPUs (Intel Xeon).", "r²SCAN single point (12 atoms, 392 k-points): 31 s on 4 vCPUs (Intel Xeon).", "Together these used 7.7 vCPU-minutes."]}}